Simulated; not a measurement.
{"material": "amorphous SiO₂/largely crystalline HfO₂ with an oxide layer of P, at 10.9×10¹⁴ cations/cm²", "family": "thinner and thicker dipole layers between amorphous silica and largely crystalline hafnia", "design": {"dopant": "P", "codopant": null, "share": 50, "cations": 12}, "added_cations_1e14_per_cm2": {"P": 10.88}, "method": "Learned potentials made this structure. NEP89 quenched the two films, and PET-MAD relaxed them, and then, with every mass set to 25 u, melted the middle of the stack at 5000 K, held it at 3200 K for 4.5 ps, cooled it to 1400 K in 9 ps and then to 100 K, and relaxed it. r²SCAN at 500 eV (PAW, Γ point, dipole correction) then relaxed it for up to 12 steps, towards 0.12 eV/Å. Atoms tagged 0 stayed where the potentials put them, and those tagged 2 moved as one body. The undoped stacks' and crystalline oxides' values were calculated beforehand in the DFT code, with the same PAW files. A threshold shift is the vacuum step of a blank, which is the same stack with a layer of HfO₂, less this stack's. In trials with P alone, at eight cations a cell, no chain of bonds joined the silica to the hafnia in 3 of 16 cells. The shift of such a cell is that of two separate faces with the oxide between them, and not of a bonded gate stack. The blank's layer has as many cations as this one. What HSE06 adds to the blank is taken from a blank with eight. No cell was tested for whether bonds still join the silica to the hafnia.", "check_against_measurements": "At this dose the method failed its check. With La, Al and Y, mean shifts from the blank were 0.37 V off, where predicting no shift gives 0.29, though the three came out in the measured order. From the stack with no layer, which wasn't the check's zero, they were 0.20 V off. The measured values were interpolated or scaled from other doses, and the other elements and quantities are unchecked at this one. No measured shift was compared for P.", "limits": "There is no silicon channel, gate metal or fixed charge, and the layer was put at the interface by hand. The potentials have no explicit long-range electrostatics. PET-MAD's energies favour large dipoles more than r²SCAN's do, so it probably exaggerates differences between layers. The slab's free faces can set its gap. The melt's height is fixed by an assumed volume for each oxide, which the added thickness mostly repeats.", "note": "This is one small glass. Its step scatters from glass to glass by 0.6 to 1.2 V, depending on the layer, so only the mean of many is a prediction. A state's shares are as the DFT code divides it among the atoms, and another division would give other shares.", "zero_of_the_shifts": "The blank only adds HfO₂ to HfO₂, which should shift nothing, yet its vacuum step lies 0.41 ± 0.05 V from that of the stack with no layer, for an unknown cause. So the zero of these shifts is unsure by about that much, and those from the blank were mostly more negative than the measured ones.", "threshold_shift_of_all_cells_V": {"mean": -1.039, "standard_error": 0.156, "cells": 119, "mean_from_the_stack_with_no_layer": -0.634}, "r2SCAN": {"vacuum_step_hafnia_less_silica_eV": 1.405, "slab_gap_eV": 2.804, "highest_filled_state_shares": {"O": 0.96, "Si": 0.0, "Hf": 0.04, "P": 0.0}, "lowest_empty_state_shares": {"O": 0.67, "Si": 0.33, "Hf": 0.0, "P": 0.0}, "threshold_shift_V": -2.954, "largest_force_left_eV_per_angstrom": 0.279, "dopants": {"P": {"effective_coordination_number": 3.85, "oxygen_bond_angstrom": 1.533, "share_of_its_oxygens_on_Si": 0.14, "share_of_its_oxygens_on_Hf": 0.64}}, "Si_O_Si_bridges": 45, "oxygens_on_one_Si": 6, "O_O_bonds": 0}, "structure_from_the_learned_potentials": {"cell_angstrom": [10.5, 10.5, 32.0], "elements": "O Si O Si O O O Si O O Si Si O O Si Si O Si O Si O O O O O O Si O O Si Si O Si O O O O O O O O O Si O Si Si Si Si O O O O O O O O Si Si O O O O Si Si O O Si O O O O Si O O Hf O Hf O O O O O O O Hf Hf O Hf O O O O O O O O O O O Hf O Hf O O O Hf Hf O Hf O Hf O O O O Hf O O O O O Hf Hf Hf O Hf O Hf O O O O O Hf Hf O Hf Hf Hf O Hf O Hf O O O O O O O O P O O P P O O O O P P P P O O O O O O O O O P O O P O O P O P O O P O", "tags": "100110101110011100010110001110011100100000011001011110001000101100111110121121111111111222122111222222212111222122212121222111112221211222211122111111111111111111111111111111111111111111", "positions_angstrom": [[7.73, 10.491, 10.08], [8.084, 5.656, 6.443], [2.458, 1.23, 7.639], [2.022, 0.54, 11.785], [4.141, 6.136, 9.861], [4.621, 7.228, 5.348], [2.285, 3.101, 9.7], [8.967, 0.831, 7.027], [3.56, 7.116, 12.254], [3.065, 9.777, 11.684], [1.958, 3.327, 11.26], [7.81, 8.662, 6.644], [7.625, 8.585, 8.278], [8.171, 6.542, 10.311], [3.882, 5.759, 11.44], [6.769, 9.364, 9.405], [8.011, 5.58, 8.071], [2.859, 3.557, 5.61], [8.404, 7.239, 6.116], [8.274, 6.162, 11.881], [5.014, 1.647, 7.086], [9.717, 6.765, 12.249], [0.41, 3.392, 11.723], [6.356, 9.006, 6.012], [0.539, 3.223, 7.808], [4.599, 8.04, 7.811], [7.319, 1.417, 10.725], [9.572, 4.345, 9.771], [5.483, 2.836, 13.914], [5.016, 5.669, 5.762], [3.93, 6.607, 8.238], [6.203, 8.545, 10.682], [1.206, 7.398, 9.067], [2.691, 4.706, 11.654], [9.648, 1.973, 6.079], [4.716, 5.544, 7.34], [1.004, 0.564, 10.511], [10.43, 6.488, 8.795], [6.643, 5.344, 5.678], [5.637, 10.237, 8.601], [2.336, 6.854, 7.995], [2.965, 3.714, 7.222], [6.07, 1.26, 8.233], [8.693, 2.208, 10.884], [3.64, 8.656, 12.735], [10.417, 3.417, 6.289], [4.815, 8.59, 6.282], [0.107, 7.94, 11.627], [9.85, 0.458, 8.322], [9.871, 9.112, 10.746], [7.661, 9.45, 12.885], [2.655, 2.014, 11.934], [1.333, 7.317, 10.719], [3.967, 4.629, 5.015], [7.546, 1.38, 7.586], [0.984, 8.976, 8.887], [6.532, 8.45, 12.284], [3.644, 0.997, 6.497], [3.87, 9.921, 6.067], [9.304, 4.615, 6.058], [6.595, 0.455, 14.624], [1.226, 3.705, 5.306], [9.068, 5.759, 9.226], [9.395, 3.614, 11.188], [8.76, 9.914, 6.24], [3.258, 1.998, 5.25], [0.056, 10.104, 9.564], [5.188, 8.864, 13.078], [6.203, 2.047, 9.69], [8.32, 4.547, 12.001], [1.318, 0.339, 13.272], [2.073, 2.758, 8.174], [7.63, 2.996, 15.763], [3.23, 9.092, 25.163], [10.265, 1.755, 22.71], [5.061, 3.365, 21.127], [1.478, 7.978, 25.449], [1.408, 7.783, 23.228], [2.909, 1.584, 21.082], [6.544, 1.051, 21.873], [0.732, 10.162, 18.563], [8.564, 2.662, 23.317], [9.439, 8.275, 20.617], [4.896, 2.587, 23.442], [3.339, 2.973, 22.337], [10.256, 8.777, 22.282], [8.831, 0.067, 22.122], [10.229, 0.065, 26.551], [8.477, 4.163, 26.978], [4.976, 4.162, 26.985], [10.299, 2.136, 17.944], [8.48, 1.357, 26.926], [1.481, 9.417, 26.975], [4.93, 7.708, 23.286], [6.724, 4.949, 14.37], [6.202, 6.87, 20.77], [10.228, 9.093, 25.162], [8.477, 9.415, 26.977], [4.978, 6.605, 26.928], [3.23, 5.312, 26.554], [10.225, 1.315, 24.967], [3.23, 0.062, 26.554], [1.475, 6.607, 26.92], [0.747, 0.102, 22.054], [1.474, 1.358, 26.924], [1.85, 0.264, 20.15], [4.958, 5.198, 20.48], [2.717, 1.637, 18.361], [6.729, 0.063, 26.554], [3.231, 3.843, 25.163], [8.477, 2.727, 25.452], [8.571, 7.874, 23.247], [6.724, 3.844, 25.164], [3.23, 1.316, 24.972], [4.979, 9.414, 26.981], [1.973, 5.421, 18.104], [6.723, 6.566, 24.972], [0.168, 5.731, 17.126], [6.726, 9.094, 25.162], [1.404, 2.763, 23.203], [10.228, 6.565, 24.967], [8.477, 7.978, 25.451], [6.727, 5.312, 26.556], [7.841, 7.585, 19.759], [3.342, 5.046, 22.168], [0.016, 0.326, 16.986], [6.975, 9.1, 21.306], [6.765, 7.022, 22.763], [1.481, 4.165, 26.977], [3.23, 6.566, 24.97], [4.982, 1.356, 26.93], [1.007, 3.992, 19.184], [8.48, 6.604, 26.921], [5.993, 1.854, 15.927], [3.147, 6.861, 22.895], [10.229, 3.841, 25.162], [4.978, 7.976, 25.452], [1.48, 2.727, 25.45], [10.229, 5.313, 26.55], [8.594, 10.43, 17.418], [6.66, 3.066, 22.59], [6.476, 5.09, 22.605], [4.977, 2.726, 25.454], [6.727, 1.318, 24.97], [6.87, 9.023, 18.55], [3.58, 4.975, 19.156], [8.905, 0.978, 13.684], [7.052, 6.951, 12.587], [0.63, 9.587, 15.362], [5.226, 3.807, 16.593], [7.85, 3.29, 20.935], [9.338, 6.457, 16.771], [4.136, 4.795, 14.577], [3.523, 7.247, 20.84], [7.485, 0.022, 21.352], [10.351, 3.003, 19.18], [8.585, 5.717, 20.586], [2.741, 3.529, 16.56], [2.057, 7.284, 18.796], [8.715, 6.94, 18.094], [8.117, 4.332, 15.197], [7.378, 10.428, 18.343], [3.974, 4.492, 16.147], [7.982, 4.453, 19.993], [5.136, 4.952, 12.34], [6.747, 1.145, 12.232], [3.32, 9.417, 19.479], [9.042, 3.877, 18.956], [9.408, 7.432, 15.686], [8.202, 5.29, 16.428], [0.647, 8.513, 13.052], [6.386, 0.915, 17.719], [2.768, 8.948, 14.123], [2.771, 1.862, 16.89], [7.832, 0.451, 19.792], [6.673, 4.756, 19.27], [1.29, 9.49, 14.04], [4.038, 1.404, 16.178], [9.297, 4.341, 14.354], [2.642, 8.124, 19.933], [1.569, 1.387, 16.112], [7.57, 0.44, 13.422], [10.423, 2.188, 20.49], [1.502, 8.695, 20.8], [5.435, 4.315, 13.742], [3.433, 5.803, 16.639]]}, "structure_after_r2SCAN": {"cell_angstrom": [10.5, 10.5, 32.0], "elements": "O Si O Si O O O Si O O Si Si O O Si Si O Si O Si O O O O O O Si O O Si Si O Si O O O O O O O O O Si O Si Si Si Si O O O O O O O O Si Si O O O O Si Si O O Si O O O O Si O O Hf O Hf O O O O O O O Hf Hf O Hf O O O O O O O O O O O Hf O Hf O O O Hf Hf O Hf O Hf O O O O Hf O O O O O Hf Hf Hf O Hf O Hf O O O O O Hf Hf O Hf Hf Hf O Hf O Hf O O O O O O O O P O O P P O O O O P P P P O O O O O O O O O P O O P O O P O P O O P O", "tags": "100110101110011100010110001110011100100000011001011110001000101100111110121121111111111222122111222222212111222122212121222111112221211222211122111111111111111111111111111111111111111111", "positions_angstrom": [[7.72, 10.499, 10.118], [8.084, 5.656, 6.443], [2.458, 1.23, 7.639], [2.021, 0.616, 11.732], [4.108, 6.235, 9.823], [4.621, 7.228, 5.348], [2.284, 3.13, 9.691], [8.967, 0.831, 7.027], [3.432, 7.275, 12.201], [3.133, 9.918, 11.675], [1.925, 3.403, 11.244], [7.81, 8.662, 6.644], [7.625, 8.585, 8.278], [8.174, 6.577, 10.31], [3.731, 5.933, 11.368], [6.77, 9.37, 9.426], [8.011, 5.58, 8.071], [2.859, 3.557, 5.61], [8.404, 7.239, 6.116], [8.305, 6.177, 11.889], [5.014, 1.647, 7.086], [9.802, 6.686, 12.17], [0.378, 3.441, 11.709], [6.356, 9.006, 6.012], [0.539, 3.223, 7.808], [4.599, 8.04, 7.811], [7.354, 1.455, 10.726], [9.575, 4.356, 9.711], [5.228, 3.133, 13.674], [5.016, 5.669, 5.762], [3.93, 6.607, 8.238], [6.2, 8.591, 10.725], [1.206, 7.4, 9.044], [2.576, 4.835, 11.565], [9.648, 1.973, 6.079], [4.716, 5.544, 7.34], [1.062, 0.621, 10.41], [10.43, 6.488, 8.795], [6.643, 5.344, 5.678], [5.637, 10.237, 8.601], [2.336, 6.854, 7.995], [2.965, 3.714, 7.222], [6.07, 1.26, 8.233], [8.769, 2.194, 10.797], [3.616, 8.777, 12.754], [10.417, 3.417, 6.289], [4.815, 8.59, 6.282], [0.16, 7.914, 11.616], [9.85, 0.458, 8.322], [9.934, 9.142, 10.785], [7.526, 9.662, 12.943], [2.611, 2.102, 11.946], [1.368, 7.311, 10.676], [3.967, 4.629, 5.015], [7.546, 1.38, 7.586], [0.984, 8.976, 8.887], [6.538, 8.52, 12.342], [3.644, 0.997, 6.497], [3.87, 9.921, 6.067], [9.304, 4.615, 6.058], [6.228, 0.742, 14.562], [1.226, 3.705, 5.306], [9.059, 5.786, 9.23], [9.382, 3.637, 11.126], [8.76, 9.914, 6.24], [3.258, 1.998, 5.25], [0.08, 10.118, 9.564], [5.165, 8.846, 13.124], [6.221, 2.052, 9.684], [8.269, 4.547, 11.894], [1.142, 0.315, 13.081], [2.073, 2.758, 8.174], [7.105, 3.493, 15.725], [2.559, 9.72, 24.604], [9.587, 2.319, 22.322], [4.411, 3.942, 20.551], [0.806, 8.606, 24.889], [0.757, 8.404, 22.684], [2.216, 2.201, 20.519], [5.877, 1.648, 21.36], [0.032, 10.791, 17.922], [7.89, 3.302, 22.767], [8.8, 8.834, 20.171], [4.227, 3.239, 22.877], [2.662, 3.579, 21.772], [9.613, 9.38, 21.823], [8.129, 0.625, 21.796], [9.557, 0.692, 25.992], [7.806, 4.79, 26.418], [4.305, 4.79, 26.425], [9.777, 2.752, 17.037], [7.808, 1.984, 26.367], [0.809, 10.044, 26.416], [4.255, 8.324, 22.727], [6.274, 5.342, 14.267], [5.686, 7.413, 20.152], [9.556, 9.72, 24.603], [7.806, 10.042, 26.418], [4.306, 7.233, 26.368], [2.558, 5.94, 25.994], [9.554, 1.943, 24.407], [2.559, 0.689, 25.995], [0.804, 7.234, 26.361], [0.026, 0.736, 21.514], [0.803, 1.986, 26.364], [1.063, 0.951, 19.583], [4.369, 5.781, 19.957], [2.06, 2.182, 17.769], [6.057, 0.69, 25.994], [2.559, 4.47, 24.603], [7.805, 3.354, 24.892], [7.911, 8.458, 22.726], [6.053, 4.471, 24.604], [2.558, 1.943, 24.412], [4.307, 10.041, 26.421], [1.357, 6.1, 17.6], [6.051, 7.194, 24.412], [-0.33, 6.54, 16.46], [6.054, 9.722, 24.602], [0.723, 3.382, 22.649], [9.556, 7.192, 24.408], [7.805, 8.605, 24.892], [6.055, 5.939, 25.996], [7.324, 8.124, 19.183], [2.697, 5.662, 21.593], [-0.65, 0.831, 16.286], [6.29, 9.65, 20.92], [6.093, 7.694, 22.206], [0.81, 4.792, 26.418], [2.558, 7.193, 24.41], [4.31, 1.984, 26.37], [0.235, 4.632, 18.43], [7.808, 7.231, 26.362], [5.473, 2.272, 15.734], [2.489, 7.472, 22.332], [9.558, 4.468, 24.603], [4.307, 8.603, 24.893], [0.808, 3.354, 24.89], [9.558, 5.94, 25.991], [7.93, 11.088, 17.013], [5.992, 3.695, 22.029], [5.759, 5.732, 21.984], [4.306, 3.353, 24.895], [6.055, 1.945, 24.41], [6.253, 9.581, 18.115], [2.922, 5.616, 18.654], [8.694, 1.013, 14.127], [7.166, 7.066, 12.592], [0.461, 9.682, 15.231], [4.58, 4.204, 16.281], [7.264, 3.911, 20.41], [8.8, 7.178, 16.188], [3.741, 5.087, 14.144], [2.896, 7.95, 20.311], [6.822, 0.566, 20.972], [9.734, 3.484, 18.365], [8.079, 6.2, 19.643], [2.137, 3.879, 15.848], [1.43, 7.938, 18.288], [8.313, 7.9, 17.439], [7.626, 4.797, 15.138], [6.792, 10.983, 18.005], [3.363, 4.851, 15.696], [7.355, 4.91, 19.29], [5.047, 5.184, 12.098], [6.856, 1.395, 12.277], [2.634, 10.106, 18.911], [8.287, 4.129, 18.258], [8.66, 7.926, 14.934], [7.693, 5.91, 16.215], [0.739, 8.418, 13.037], [5.715, 1.486, 17.554], [2.736, 9.144, 14.115], [2.18, 2.254, 16.292], [7.312, 0.922, 19.437], [6.0, 5.209, 18.661], [1.213, 9.542, 13.977], [3.52, 1.791, 15.692], [8.808, 4.757, 14.289], [1.999, 8.824, 19.414], [1.061, 1.704, 15.448], [7.376, 0.601, 13.572], [9.926, 2.592, 19.601], [0.833, 9.367, 20.258], [5.132, 4.608, 13.537], [2.795, 6.188, 16.068]]}, "run_times": ["melt and quench of 2 cells with the learned potential PET-MAD, 64 runs (186 atoms): 3,452 to 8,199 s each on 4 vCPUs (AMD EPYC, Intel Xeon).", "r²SCAN relaxation, 126 runs (186 atoms): 158 to 898 s each on 16 vCPUs (AMD EPYC, Intel Xeon).", "HSE06 single point, 4 runs (186 atoms): 742 to 1,096 s each on 16 vCPUs (AMD EPYC)."]}